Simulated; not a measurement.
{"formula": "Fe3CoPt12", "space_group": "P4/mmm", "property": "relaxed structure and formation energy", "method": {"name": "r²SCAN", "program": "our DFT code", "known_error": "On magnetic metals in our tests, it missed measured formation enthalpies by 0.08 eV per atom and volumes by 2% on average. Its competing phases and elements may have used any of our builds. Put on one zero, their energies agreed within 0.13 meV per atom in nine of ten, but about one magnetic run in fifty ended in another state."}, "notes": ["A learned potential took the relaxation's first steps, and DFT finished it. No distortion of lower symmetry was looked for, except any that an order of spins or orbitals brings, so the crystal may be unstable against one.", "The values with spin–orbit coupling rest on a further run, with no atom moved and the spins started along c. All the others leave it out. In our tests on six compounds, our DFT code and VASP differed by 0.01 eV per atom on average in the coupling's effect on the formation energy.", "The hull is built from a list of measured and predicted phases of these elements, in the same method. Most of those were relaxed by a learned potential and then loosely by DFT, which in a few left the potential's cell as it was.", "In our tests the cohesive energies of 22 transition metals missed by 0.4 eV per atom on average, and a compound carries its elements' errors in proportion.", "The states at the Fermi level are averaged over about 0.1 eV.", "A label such as Fe1 counts that element's sites, in the structure's order.", "The formation energy is relative to ferromagnetic bcc Fe, ferromagnetic fcc Co (lower in r²SCAN than its usual form) and fcc Pt.", "Our list of phases has no other structure of this formula, so none was compared.", "r²SCAN puts the magnetic metals Cr, Fe and Co too low in energy beside many of their compounds, so one that has been made can seem unstable, most of all where that element is among its competing phases. In our tests, the formation energies of CoSb, Co₂P, Zr₂Co, HfCo₂, FeGe, FeSi and Cr₃Si lay about 0.1 to 0.2 eV per atom above measured ones, but those of Pt's alloys with Cr or Fe (CrPt₃, FePt, FePt₃ and Fe₃Pt) lay about as far below.", "r²SCAN can give a metal moments that are too large, or that the real one lacks, and can choose the wrong order."], "caution": "Some of these results are doubtful; see the notes after them.", "values": {"formation_energy_eV_per_atom": -0.258, "energy_above_hull_meV_per_atom": 0, "cohesive_energy_eV_per_atom": 5.69, "band_gap_eV": 0.0, "states_at_fermi_level_per_eV_per_atom": 0.75, "unenhanced_sommerfeld_coefficient_mJ_per_K2_per_mol_of_atoms": 1.76, "density_g_per_cm3": 18.25, "volume_Å3_per_atom": 14.6, "magnetic_order": "antiferromagnetic", "kind_of_order_is_decided_in_this_method": true, "net_moment_μB_per_formula_unit": 0.0, "formation_energy_with_spin_orbit_eV_per_atom": -0.239, "band_gap_with_spin_orbit_eV": 0.0, "states_at_fermi_level_with_spin_orbit_per_eV_per_atom": 0.78, "dimensions_of_bonding": 3, "is_polar": false, "nearest_neighbours_Å": {"Fe–Pt": 2.72, "Co–Pt": 2.74}, "neighbours": {"Fe1 and Fe2": "12 Pt at 2.72 to 2.77 Å [cuboctahedron]", "Co": "12 Pt (4 at 2.74 and 8 at 2.75 Å) [cuboctahedron]", "Pt1, Pt3 and Pt4": "4 Fe at 2.74 to 2.77 Å and 8 Pt at 2.74 to 2.75 Å [cuboctahedron]", "Pt2": "4 Co at 2.74 Å and 8 Pt at 2.75 Å [cuboctahedron]", "Pt5": "2 Fe at 2.72 Å, 8 Pt (4 at 2.74 and 4 at 2.75 Å) and 2 Co at 2.75 Å [cuboctahedron]"}, "shortest_distances_of_other_pairs_Å": {"Fe–Co": 3.85, "Fe–Fe": 3.87, "Co–Co": 3.87}, "lowest_mixture_of_other_formulas": [{"formula": "FePt3", "space_group": "Pm-3m", "share_of_atoms": 0.438, "formation_energy_eV_per_atom": -0.297, "structure_is_from": "the Materials Project"}, {"formula": "FePt5", "space_group": "Cmmm", "share_of_atoms": 0.281, "formation_energy_eV_per_atom": -0.225, "structure_is_from": "OQMD"}, {"formula": "FeCo2Pt6", "space_group": "Fmmm", "share_of_atoms": 0.281, "formation_energy_eV_per_atom": -0.228, "structure_is_by_analogy": true}], "energy_above_that_mixture_meV_per_atom": 0}, "structure": {"cell": {"a": 3.875, "c": 15.562}, "sites": [["Fe", "1a", 0, 0, 0], ["Fe", "2g", 0, 0, 0.2525], ["Co", "1b", 0, 0, 0.5], ["Pt", "1c", 0.5, 0.5, 0], ["Pt", "1d", 0.5, 0.5, 0.5], ["Pt", "2h", 0.5, 0.5, 0.25], ["Pt", "4i", 0, 0.5, 0.1252], ["Pt", "4i", 0, 0.5, 0.375]], "relaxed_in": "r²SCAN", "before_relaxation": {"source": "a calculated one from the Alexandria database", "space_group": "P4/mmm", "cell": {"a": 3.915, "c": 15.574}, "sites": [["Fe", "1a", 0, 0, 0], ["Fe", "2g", 0, 0, 0.2535], ["Co", "1b", 0, 0, 0.5], ["Pt", "1c", 0.5, 0.5, 0], ["Pt", "1d", 0.5, 0.5, 0.5], ["Pt", "2h", 0.5, 0.5, 0.2504], ["Pt", "4i", 0, 0.5, 0.1256], ["Pt", "4i", 0, 0.5, 0.3758]]}}, "notes_on_the_results": {"notes": ["In its magnetic order, a distortion strains the crystal by up to 0.5% and shifts atoms by up to 0.01 Å, which is averaged out in the structure that is given."]}, "run_times": {"relaxation_and_ground_state": ["The learned potential PET-OMat, first guess at the structure, which DFT may not use (16 atoms): 8 s on 4 vCPUs (Intel Xeon).", "Our DFT code, r²SCAN single point, 9 runs (16 atoms): from 26 s (36 k-points, spin-polarised) to 89 s (196 k-points, spin-polarised, light settings) on 4 vCPUs (Intel Xeon), summing to 8.8 min.", "Our DFT code, r²SCAN single point, 12 runs (spin-polarised): from 17 s (32 atoms, 100 k-points, light settings) to 2.9 min (32 atoms, 128 k-points, light settings) on 16 vCPUs, summing to 13 min.", "Our DFT code, r²SCAN relaxation, 3 runs (spin-polarised, 4 steps): from 15 s (16 atoms, 196 k-points) to 97 s (16 atoms, 864 k-points) on 16 vCPUs, summing to 2.8 min.", "Our DFT code, r²SCAN single point with band energies (32 atoms, 324 k-points, bands at 112 k-points, spin-polarised): 6.0 min on 16 vCPUs (Intel Xeon).", "Our DFT code, r²SCAN single point with density of states (32 atoms, 40 k-points, 320-point k-mesh for the density of states, spin-polarised): 62 s on 16 vCPUs (AMD EPYC).", "Our DFT code, r²SCAN+SOC single point with density of states (32 atoms, 40 k-points, 320-point k-mesh for the density of states): 4.8 min on 16 vCPUs (AMD EPYC).", "Together these used 7.9 vCPU-hours."]}}